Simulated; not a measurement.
{"reaction": "Si(OMe)3(OCH2CF3) → Si(OMe)3 + OCH2CF3", "what": "Loss of OCH2CF3 from trimethoxy(2,2,2-trifluoroethoxy)silane as a radical, in the gas", "ligands": {"OMe": "methoxo", "OCH2CF3": "2,2,2-trifluoroethoxo"}, "about": "Each species is calculated as one uncharged molecule in vacuum, in its lowest form found, whatever its form in a real solid, liquid or vapour. Molecules are chosen to fill series, and some have never been made.", "series": ["Loss of X from Si(OMe)3X as a radical, in the gas", "Loss of OCH2CF3 from Si(OCH2CF3)Z3 as a radical, in the gas"], "method": {"program": "The DFT code, in Gaussian basis sets, with all electrons and scalar relativity (X2C).", "structures": "Shapes, conformers and spins were searched with the learned potential OrbMol-v2. The lowest few of each spin were then relaxed in PBE0-D3(BJ), which also gave the harmonic vibrations. That used x2c-TZVPPall on C and H, and the energies' basis on other atoms.", "energies": "Single points on those structures, each with a search for lower electronic states, in x2c-TZVPPall (quadruple zeta from K on) with added diffuse functions, and with no counterpoise correction. Open shells are unrestricted, and so is a singlet where that lowers it. Each species has the spin that is lowest in ωB97M-V, which is the main method. ωB97M(2) is a double hybrid.", "CCSD(T)": "On restricted Hartree–Fock orbitals, in x2c-TZVPPall, plus MP2's change on going to x2c-QZVPPall with added diffuse functions. Hf to Hg instead have cc-pwCVTZ-PP and cc-pwCVQZ-PP, with core potentials. The valence is correlated, with any shells just under it, and the rest is frozen. It isn't extrapolated to a complete basis.", "thermal_terms": "An ideal gas at 1 bar, of rigid rotors with PBE0-D3(BJ)'s unscaled harmonic vibrations. The entropy of modes under about 100 cm⁻¹ is damped by Grimme's formula. Only one conformer counts, so entropies and free energies of floppy molecules are rough. All the methods share these terms, and the spin–orbit shift.", "charges_and_bond_orders": "Intrinsic charges and spin populations come from the DFT code's own form of intrinsic atomic orbitals, and bond orders are Wiberg–Mayer indices in similar orbitals.", "spin_orbit_coupling": "Only degenerate radicals' first-order lowering is counted, from their PBE0 orbitals, or for a free atom from the DFT code's built-in PBE atom."}, "check_against_measurements": "This reaction counts as unchecked, as the check had too few cases like it. On 36 measured main-group bond enthalpies (nearly all to H, halogens or alkyls, and none of them to Ga or In), ωB97M-V is off by a mean of 10 kJ/mol (3.1%), and passes the marks that were set beforehand.", "check_of_the_search": "Of 139 random reactions that were searched again, with 2.5 times the effort and other random starts, 0 of 263 species and 2 of 32 saddles came out over 4 kJ/mol lower. The largest fall in a barrier was 41 kJ/mol (13%). The reaction enthalpies moved by a mean of 0.1 kJ/mol (0.04%). That leaves out 1 whose repeat hadn't ended.", "products_less_reactants": {"enthalpy_at_298_K_kJ_per_mol": {"ωB97M-V": 531.9, "PBE0-D3(BJ)": 497.4, "r²SCAN-D4": 491.5, "ωB97M(2)": 531.0, "CCSD(T)": 537.0}, "agreement": "The 5 values agree on its sign. They span 45 kJ/mol, or 9% of ωB97M-V's.", "its_parts_kJ_per_mol": {"ωB97M-V electronic energy": 548.4, "spin–orbit shift": 0.0, "PBE0-D3(BJ) zero-point energy": -18.4, "heating to 298 K": 1.9}, "PBE0-D3(BJ)_entropy_at_298_K_J_per_mol_K": 199, "ωB97M-V_Gibbs_energy_at_1_bar_kJ_per_mol": {"298 K": 472, "500 K": 430, "700 K": 387}, "D3(BJ)_dispersion's_part_of_PBE0's_value_kJ_per_mol": 13.3}, "the_broken_bond_in_PBE0-D3(BJ)": {"ligand": "OCH2CF3", "distances_Å": {"Si–O": 1.637}, "bond_order": 0.73, "relaxed_force_constant_N_per_m": 467, "ligand's_intrinsic_charge_e": -0.48, "ligand's_Bader_charge_e": -0.83, "electronic_energy_to_part_the_unrelaxed_fragments_kJ_per_mol": 525, "their_relaxation_afterwards_kJ_per_mol": {"the rest": -6, "the ligand": -6}}, "ceilings_on_the_rate": {"method": "A rough ceiling, as no path was searched: the equilibrium constant, times the rate at which the two products would rejoin if every collision of hard spheres 5 Å across did so, and at most kT/h. A barrier to rejoining, a change of spin or the need to line up makes the real rate lower, perhaps by powers of ten. It's the forward rate alone, in the high-pressure limit, so a small molecule at a reactor's pressure can be far slower, and a surface far faster. The rates aren't checked against measurements, and an error of 10 kJ/mol changes one 8-fold at 300 °C. The methods share their entropies, whose error can be tenfold too, and isn't in the spread.", "200 °C": {"log10_of_the_rate_per_s": {"ωB97M-V": -38.4, "PBE0-D3(BJ)": -34.6, "r²SCAN-D4": -33.9, "ωB97M(2)": -38.3, "CCSD(T)": -38.9}, "spread_across_methods_in_powers_of_ten": 5.0, "in_ωB97M-V": {"set_by": "the products' parting", "ΔH_kJ_per_mol": 531, "log10_of_the_prefactor_of_exp(−ΔH/RT)_per_s": 20.3}}, "300 °C": {"log10_of_the_rate_per_s": {"ωB97M-V": -28.1, "PBE0-D3(BJ)": -24.9, "r²SCAN-D4": -24.4, "ωB97M(2)": -28.0, "CCSD(T)": -28.6}, "spread_across_methods_in_powers_of_ten": 4.1, "in_ωB97M-V": {"set_by": "the products' parting", "ΔH_kJ_per_mol": 530, "log10_of_the_prefactor_of_exp(−ΔH/RT)_per_s": 20.3}}, "400 °C": {"log10_of_the_rate_per_s": {"ωB97M-V": -20.9, "PBE0-D3(BJ)": -18.2, "r²SCAN-D4": -17.7, "ωB97M(2)": -20.8, "CCSD(T)": -21.3}, "spread_across_methods_in_powers_of_ten": 3.5, "in_ωB97M-V": {"set_by": "the products' parting", "ΔH_kJ_per_mol": 530, "log10_of_the_prefactor_of_exp(−ΔH/RT)_per_s": 20.2}}}, "species": [{"species": "Si(OMe)3(OCH2CF3)", "name": "trimethoxy(2,2,2-trifluoroethoxy)silane", "formula": "C5H11F3O4Si", "spin": "singlet", "starts_relaxed": {"by the learned potential": 40, "by DFT, until clearly higher": 3}, "in_PBE0-D3(BJ)": {"bonds_to_the_centre": [{"ligand": "OMe", "count": 3, "distances_Å": {"Si–O": 1.623}, "bond_order": 0.77, "relaxed_force_constant_N_per_m": 500, "ligand's_intrinsic_charge_e": -0.45}, {"ligand": "OCH2CF3", "count": 1, "distances_Å": {"Si–O": 1.637}, "bond_order": 0.73, "relaxed_force_constant_N_per_m": 467, "ligand's_intrinsic_charge_e": -0.48}], "angles_degrees": {"O–Si–O": [106, 107, 108, 115]}, "centre's_charge_e": {"intrinsic": 1.83, "Bader": 3.27}, "dipole_moment_D": 2.37, "highest_filled_level_eV": -8.39, "orbital_gap_eV": 8.18, "zero_point_energy_kJ_per_mol": 467.1, "entropy_at_298_K_J_per_mol_K": 550, "strongest_harmonic_infrared_bands_[cm⁻¹,km/mol]": [[876, 247], [1153, 615], [1190, 434], [1219, 479], [3034, 173]], "atoms_Å": "Si 0.000 0.000 0.000; C -2.422 -0.688 0.931; O -1.420 0.288 0.731; H -2.028 -1.552 1.470; H -3.221 -0.235 1.518; H -2.837 -1.026 -0.022; C 1.778 -2.006 0.179; O 0.592 -1.373 0.615; H 1.863 -2.958 0.703; H 1.750 -2.194 -0.897; H 2.654 -1.397 0.414; C -0.385 0.871 -2.509; O -0.075 -0.171 -1.609; H 0.327 1.695 -2.416; H -0.332 0.471 -3.521; H -1.394 1.256 -2.337; F 2.435 2.530 3.252; C 2.367 1.838 2.106; F 2.629 0.557 2.388; F 3.343 2.277 1.307; C 0.998 2.015 1.485; O 0.915 1.329 0.276; H 0.857 3.085 1.314; H 0.256 1.680 2.215"}}, {"species": "Si(OMe)3", "name": "trimethoxosilicon", "formula": "C3H9O3Si", "spin": "doublet", "⟨S²⟩_in_ωB97M-V": 0.751, "starts_relaxed": {"by the learned potential": 32, "by DFT, until clearly higher": 2}, "in_PBE0-D3(BJ)": {"bonds_to_the_centre": [{"ligand": "OMe", "count": 3, "distances_Å": {"Si–O": 1.635}, "bond_order": 0.82, "relaxed_force_constant_N_per_m": 456, "ligand's_intrinsic_charge_e": -0.45}], "angles_degrees": {"O–Si–O": [108]}, "centre's_charge_e": {"intrinsic": 1.34, "Bader": 2.45}, "centre's_intrinsic_spin_population": 0.73, "dipole_moment_D": 0.55, "highest_filled_level_eV": -5.62, "orbital_gap_eV": 3.81, "zero_point_energy_kJ_per_mol": 335.6, "entropy_at_298_K_J_per_mol_K": 427, "strongest_harmonic_infrared_bands_[cm⁻¹,km/mol]": [[823, 181], [1141, 726], [1209, 246], [3029, 204], [3098, 80]], "atoms_Å": "Si 0.000 0.000 0.000; C 1.445 -1.307 1.879; O 1.193 -0.985 0.527; H 1.682 -0.411 2.458; H 2.299 -1.983 1.908; H 0.588 -1.808 2.337; C 0.248 -0.805 -2.572; O 0.193 0.224 -1.608; H 0.373 -0.341 -3.551; H 1.093 -1.473 -2.386; H -0.674 -1.394 -2.581; C -0.594 2.602 0.453; O 0.165 1.447 0.743; H -0.453 2.915 -0.584; H -1.661 2.433 0.629; H -0.255 3.400 1.113"}}, {"species": "OCH2CF3", "name": "2,2,2-trifluoroethoxyl radical", "formula": "C2H2F3O", "smiles": "[O]CC(F)(F)F", "spin": "doublet", "⟨S²⟩_in_ωB97M-V": 0.754}], "run_times": ["search over shapes, conformers and spins, with the learned potential OrbMol-v2, 3 runs (8 to 24 atoms): 25 to 149 s each on 4 vCPUs (AMD EPYC, Intel Xeon).", "PBE0-D3(BJ) relaxations and vibrations, in the DFT code (24 atoms): 216 s on 16 vCPUs (AMD EPYC).", "single points in four functionals, with PBE0's charges and bond orders, in the DFT code (24 atoms): 97 s on 16 vCPUs (AMD EPYC).", "PBE0-D3(BJ) relaxations and vibrations, in the DFT code (16 atoms): 60 s on 8 vCPUs (AMD EPYC).", "single points in four functionals, with PBE0's charges and bond orders, in the DFT code (16 atoms): 38 s on 8 vCPUs (AMD EPYC).", "PBE0-D3(BJ) relaxations and vibrations, in the DFT code (8 atoms): 200 s on 4 vCPUs (AMD EPYC).", "single points in four functionals, with PBE0's charges and bond orders, in the DFT code (8 atoms): 88 s on 4 vCPUs (AMD EPYC).", "CCSD(T) in a triple-zeta basis, and MP2 in a quadruple-zeta one, in the DFT code (24 atoms): 39 s on one H200.", "CCSD(T) in a triple-zeta basis, and MP2 in a quadruple-zeta one, in the DFT code (16 atoms): 532 s on 16 vCPUs (AMD EPYC).", "CCSD(T) in a triple-zeta basis, and MP2 in a quadruple-zeta one, in the DFT code (8 atoms): 290 s on 8 vCPUs (AMD EPYC).", "PBE0-D3(BJ) single points of the two unrelaxed fragments, in the DFT code (16 atoms): 7 s on 8 vCPUs (AMD EPYC)."]}